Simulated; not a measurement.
{"formula": "LiAlSe2", "space_group": "Pna2_1", "property": "infrared spectrum", "method": {"name": "r²SCAN, from the harmonic vibrations at Γ and the Born charges", "program": "dft", "known_error": "In our tests of r²SCAN on 200 measured infrared and Raman lines of 41 crystals, half of the frequencies were within 1.6% and nine in ten within 7%, soft ones worst, but no intensity was compared with a measurement."}, "notes": ["By symmetry, the optical modes are 12A2, seen in Raman spectra alone; and 11A1 + 11B1 + 11B2, seen in both Raman and infrared spectra.", "Only a few kinds of bond are examined in naming a mode's motion, so it may also stretch others.", "The lines are at their harmonic, transverse frequencies. Stability away from Γ wasn't calculated. Intensities are areas, averaged over directions and for a mole of the formula as it's written. A relative one has the largest as 100, and is null where symmetry forbids the line. Brackets give the direction of the field that is absorbed. Only the main shares of the kinetic energy are given.", "The remaining notes are on the crystal's structure and ground state.", "The gap in r²SCAN is typically 20 to 30% too narrow, by our tests."], "values": {"infrared_active_lines": 33, "strongest_line_cm-1": 334, "its_intensity_km_per_mol": 282, "total_intensity_km_per_mol": 1391, "highest_polar_longitudinal_frequency_cm-1": 421, "lines": [{"frequency_cm-1": 60, "symmetry": "A2", "relative_intensity": null, "raman_active": true, "kinetic_energy": "Se 87%"}, {"frequency_cm-1": 64, "symmetry": "B1 (∥ a)", "relative_intensity": 0, "raman_active": true, "kinetic_energy": "Se 87%"}, {"frequency_cm-1": 65, "symmetry": "A1 (∥ c)", "relative_intensity": 0, "raman_active": true, "kinetic_energy": "Se 87%"}, {"frequency_cm-1": 77, "symmetry": "A1 (∥ c)", "relative_intensity": 0, "raman_active": true, "kinetic_energy": "Se 91%"}, {"frequency_cm-1": 85, "symmetry": "A2", "relative_intensity": null, "raman_active": true, "kinetic_energy": "Se 87%"}, {"frequency_cm-1": 91, "symmetry": "B2 (∥ b)", "relative_intensity": 0, "raman_active": true, "kinetic_energy": "Se 90%"}, {"frequency_cm-1": 92, "symmetry": "B1 (∥ a)", "relative_intensity": 0, "raman_active": true, "kinetic_energy": "Se 87%"}, {"frequency_cm-1": 100, "symmetry": "A2", "relative_intensity": null, "raman_active": true, "kinetic_energy": "Se 85%"}, {"frequency_cm-1": 103, "symmetry": "A2", "relative_intensity": null, "raman_active": true, "kinetic_energy": "Se 90%"}, {"frequency_cm-1": 106, "symmetry": "A1 (∥ c)", "relative_intensity": 0, "raman_active": true, "kinetic_energy": "Se 79%, Al 18%"}, {"frequency_cm-1": 109, "symmetry": "B2 (∥ b)", "relative_intensity": 0, "raman_active": true, "kinetic_energy": "Se 94%"}, {"frequency_cm-1": 116, "symmetry": "B1 (∥ a)", "relative_intensity": 0, "raman_active": true, "kinetic_energy": "Se 84%"}, {"frequency_cm-1": 129, "symmetry": "B2 (∥ b)", "relative_intensity": 0, "raman_active": true, "kinetic_energy": "Se 89%"}, {"frequency_cm-1": 134, "symmetry": "A1 (∥ c)", "relative_intensity": 0, "raman_active": true, "kinetic_energy": "Se 79%, Al 19%"}, {"frequency_cm-1": 135, "symmetry": "B1 (∥ a)", "relative_intensity": 0, "raman_active": true, "kinetic_energy": "Se 89%"}, {"frequency_cm-1": 141, "symmetry": "B2 (∥ b)", "relative_intensity": 0, "raman_active": true, "kinetic_energy": "Se 80%, Al 19%"}, {"frequency_cm-1": 144, "symmetry": "A2", "relative_intensity": null, "raman_active": true, "kinetic_energy": "Se 84%"}, {"frequency_cm-1": 165, "symmetry": "A1 (∥ c)", "relative_intensity": 0, "raman_active": true, "kinetic_energy": "Se 100%"}, {"frequency_cm-1": 184, "symmetry": "A2", "relative_intensity": null, "raman_active": true, "kinetic_energy": "Se 94%"}, {"frequency_cm-1": 197, "symmetry": "B1 (∥ a)", "relative_intensity": 0, "raman_active": true, "kinetic_energy": "Se 96%"}, {"frequency_cm-1": 215, "symmetry": "B2 (∥ b)", "relative_intensity": 0, "raman_active": true, "kinetic_energy": "Se 100%"}, {"frequency_cm-1": 303, "symmetry": "A2", "relative_intensity": null, "raman_active": true, "kinetic_energy": "Li 92%", "motion": "stretches Li–Se"}, {"frequency_cm-1": 304, "symmetry": "A1 (∥ c)", "relative_intensity": 26, "raman_active": true, "kinetic_energy": "Li 92%", "motion": "stretches Li–Se"}, {"frequency_cm-1": 309, "symmetry": "B2 (∥ b)", "relative_intensity": 15, "raman_active": true, "kinetic_energy": "Li 85%", "motion": "stretches Li–Se"}, {"frequency_cm-1": 313, "symmetry": "B1 (∥ a)", "relative_intensity": 12, "raman_active": true, "kinetic_energy": "Li 80%", "motion": "stretches Li–Se"}, {"frequency_cm-1": 316, "symmetry": "A1 (∥ c)", "relative_intensity": 33, "raman_active": true, "kinetic_energy": "Li 87%", "motion": "stretches Li–Se"}, {"frequency_cm-1": 318, "symmetry": "A2", "relative_intensity": null, "raman_active": true, "kinetic_energy": "Li 83%", "motion": "stretches Li–Se"}, {"frequency_cm-1": 320, "symmetry": "B1 (∥ a)", "relative_intensity": 34, "raman_active": true, "kinetic_energy": "Li 85%", "motion": "stretches Li–Se"}, {"frequency_cm-1": 322, "symmetry": "B2 (∥ b)", "relative_intensity": 41, "raman_active": true, "kinetic_energy": "Li 93%", "motion": "stretches Li–Se"}, {"frequency_cm-1": 324, "symmetry": "A1 (∥ c)", "relative_intensity": 2, "raman_active": true, "kinetic_energy": "Li 66%, Al 21%", "motion": "stretches Li–Se"}, {"frequency_cm-1": 324, "symmetry": "B1 (∥ a)", "relative_intensity": 6, "raman_active": true, "kinetic_energy": "Li 62%, Al 25%", "motion": "stretches Li–Se"}, {"frequency_cm-1": 325, "symmetry": "B2 (∥ b)", "relative_intensity": 0, "raman_active": true, "kinetic_energy": "Li 51%, Al 33%, Se 16%", "motion": "stretches Li–Se and Al–Se"}, {"frequency_cm-1": 329, "symmetry": "A2", "relative_intensity": null, "raman_active": true, "kinetic_energy": "Li 65%, Al 22%", "motion": "stretches Li–Se"}, {"frequency_cm-1": 331, "symmetry": "A1 (∥ c)", "relative_intensity": 51, "raman_active": true, "kinetic_energy": "Al 59%, Se 23%, Li 18%", "motion": "stretches Al–Se"}, {"frequency_cm-1": 334, "symmetry": "B1 (∥ a)", "relative_intensity": 100, "raman_active": true, "kinetic_energy": "Al 46%, Li 34%, Se 20%", "motion": "stretches Al–Se"}, {"frequency_cm-1": 340, "symmetry": "A2", "relative_intensity": null, "raman_active": true, "kinetic_energy": "Al 72%, Se 24%", "motion": "stretches Al–Se"}, {"frequency_cm-1": 342, "symmetry": "B2 (∥ b)", "relative_intensity": 62, "raman_active": true, "kinetic_energy": "Al 55%, Li 29%, Se 16%", "motion": "stretches Al–Se"}, {"frequency_cm-1": 344, "symmetry": "A1 (∥ c)", "relative_intensity": 55, "raman_active": true, "kinetic_energy": "Al 69%, Se 21%", "motion": "stretches Al–Se"}, {"frequency_cm-1": 364, "symmetry": "B2 (∥ b)", "relative_intensity": 12, "raman_active": true, "kinetic_energy": "Al 75%, Li 19%", "motion": "stretches Al–Se"}, {"frequency_cm-1": 368, "symmetry": "A1 (∥ c)", "relative_intensity": 4, "raman_active": true, "kinetic_energy": "Al 83%", "motion": "stretches Al–Se"}, {"frequency_cm-1": 375, "symmetry": "B2 (∥ b)", "relative_intensity": 32, "raman_active": true, "kinetic_energy": "Al 85%", "motion": "stretches Al–Se"}, {"frequency_cm-1": 379, "symmetry": "B1 (∥ a)", "relative_intensity": 3, "raman_active": true, "kinetic_energy": "Al 77%", "motion": "stretches Al–Se"}, {"frequency_cm-1": 380, "symmetry": "A2", "relative_intensity": null, "raman_active": true, "kinetic_energy": "Al 63%, Li 29%", "motion": "stretches Al–Se"}, {"frequency_cm-1": 383, "symmetry": "A2", "relative_intensity": null, "raman_active": true, "kinetic_energy": "Al 81%", "motion": "stretches Al–Se"}, {"frequency_cm-1": 388, "symmetry": "B1 (∥ a)", "relative_intensity": 1, "raman_active": true, "kinetic_energy": "Al 80%", "motion": "stretches Al–Se"}]}, "structure": {"cell": {"a": 6.855, "b": 8.284, "c": 6.563}, "sites": [["Li", "4a", 0.0865, 0.1221, 0], ["Al", "4a", 0.0733, 0.626, 0.0037], ["Se", "4a", 0.0644, 0.616, 0.3692], ["Se", "4a", 0.0943, 0.1369, 0.39]], "relaxed_in": "r²SCAN", "starting_structure": "a measured one from the Crystallography Open Database"}, "ground_state": {"method": "r²SCAN", "program": "dft", "energy_above_hull_meV_per_atom": 0, "magnetic_order": "none"}, "notes_on_the_results": {"notes": ["The Born charges, as means over directions and each element's atoms, are 1.03 for Li, 2.49 for Al and −1.76 for Se. A line's dipole needn't follow from the mean Born charges, since their principal values run from −2.42 to −1.26 for Se."]}, "run_times": {"this_property": ["r²SCAN DFPT Γ-point phonons, permittivity and Born charges with their ground state (16 atoms, 36 k-points, further k-points of its own for the field's response): 59 s on 16 vCPUs (AMD EPYC)."]}}